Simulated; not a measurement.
{"formula": "HgS", "space_group": "P3_221", "property": "lattice thermal conductivity", "of": {"temperature_K": 600}, "method": {"name": "the phonons' Boltzmann equation with three-phonon, four-phonon and isotope scattering, and wave-like tunnelling between branches, on forces from r²SCAN+rVV10", "program": "The DFT code, phono3py 4.13 and FourPhonon 1.3, with our own scripts for the force constants", "known_error": "Our test against measurement left out runs that failed such a check."}, "notes": ["Wavevectors q are in the reciprocal axes of the conventional cell.", "The values leave out spin–orbit coupling.", "The remaining notes are on the crystal's structure and ground state.", "The gap in r²SCAN+rVV10 is typically 20 to 30% too narrow, by our tests."], "caution": "Some of these results are doubtful; see the notes after them.", "structure": {"cell": {"a": 4.161, "c": 9.533}, "sites": [["Hg", "3a", 0.277, 0, "2/3"], ["S", "3b", 0.5075, 0, "1/6"]], "relaxed_in": "r²SCAN+rVV10", "starting_structure": "a measured one from the Crystallography Open Database"}, "values": {"conductivity_W_per_m_K": null}, "ground_state": {"method": "r²SCAN+rVV10", "program": "dft", "energy_above_hull_meV_per_atom": 0, "magnetic_order": "none"}, "notes_on_the_results": {"notes": ["The conductivity isn't settled, since much of the heat would pass by tunnelling between modes, which this method overestimates in a crystal of weakly bound layers, chains or molecules.", "The solution itself came to 0.61 W/(m K), as a mean over directions. That and the figures below may be far off, and count as no values. The force constants were fitted to the forces in 186 randomly displaced supercells, with Born charges found by perturbation theory with r²SCAN.", "By direction, the solution came to 0.51 W/(m K) in the plane of a and b, and 0.80 along c. The lowest isn't settled, since much of it is tunnelling between modes, which this method overestimates across weakly bound layers or chains.", "The heat capacity is 1.71 MJ/(m³ K). In displacements as large as classical thermal motion's, the cubic forces are 28% of the harmonic ones. The strongest bonds set that figure, which says little of a loosely held atom. Over all the modes, most of which carry little heat, the phonons' widths are on average 7.8% of their frequencies, and would be 4.9% without four-phonon scattering. Four-phonon collisions make 30% of the scattering of those that carry the heat.", "Half of the heat is carried by phonons below 26 cm⁻¹, and nine tenths below 86, in a spectrum that reaches 357 and whose widest gap runs from 163 to 253. Half is carried by free paths of over 6.9 nm, in modes that hold 1.9% of the heat capacity. Half is carried by phonons that are faster than 1.2 km/s, and half by those that live longer than 5.7 ps. These medians follow whichever modes still carry the heat, so more scattering can raise them.", "By frequency, in steps of 50 cm⁻¹ from zero, the shares of the heat are 74, 16, 4, 0, 0 and 2%, with 3% above 300. By branch, counted from the lowest at each wavevector, the first 6 carry 29, 25, 13, 3, 2 and 2%, and the other 12 together 25%.", "These are the 8 modes with the largest shares of the heat on this mesh of 2,023 wavevectors, each with its number of equivalent wavevectors, its frequency, speed and lifetime, and their joint share: branch 2 at q = (1/17, 0, 0), ×6, 8 cm⁻¹, 1.7 km/s, 34 ps, 3.2%; branch 3 at q = (1/17, 0, 0), ×6, 12 cm⁻¹, 2.4 km/s, 13 ps, 2.5%; branch 1 at q = (1/17, 0, 0), ×6, 7 cm⁻¹, 1.6 km/s, 28 ps, 2.3%; branch 2 at q = (1/17, 0, 1/7), ×6, 10 cm⁻¹, 1.5 km/s, 35 ps, 2.3%; branch 1 at q = (0, 1/17, 1/7), ×6, 9 cm⁻¹, 1.5 km/s, 27 ps, 1.8%; branch 1 at q = (1/17, 1/17, 1/7), ×12, 13 cm⁻¹, 1.6 km/s, 13 ps, 1.6%; branch 3 at q = (0, 1/17, 1/7), ×6, 16 cm⁻¹, 2.1 km/s, 11 ps, 1.5%; branch 2 at q = (1/17, 1/17, 1/7), ×12, 15 cm⁻¹, 1.5 km/s, 14 ps, 1.4%. The modes nearest Γ also stand for the longer waves that the mesh misses, so their shares, and those of the lowest frequencies, depend on the mesh. The four-phonon rates are sampled at random, so the lifetime and share of a mode that is scattered mostly that way can be far off.", "It would be 46% higher without four-phonon scattering, the same with one isotope of each element, and 1% lower by relaxation times, which treat every collision as resisting the flow. Tunnelling between modes gives 22% of it, or 0.13 W/(m K), which is left out of the shares of the heat above. Tunnelling isn't calculated again for any figure in grains, with one isotope or without four-phonon scattering. Our own correction for the longest sound waves, which phono3py's mesh samples poorly, gives 7% of the conductivity. In grains of 100 nm, whose walls scatter every phonon, it is 0.55 W/(m K), or 90% as much.", "At 600 K its phonons are strongly damped. Heat then also shifts their frequencies, which is left out, and can change the value by a third or more.", "A separate calculation of its harmonic spectrum, by frozen waves, found no imaginary mode at its own wavevectors."]}, "run_times": {"this_property": ["Drawing of randomly displaced supercells: 1 s on 4 vCPUs (AMD EPYC).", "r²SCAN+rVV10 single point, 146 runs: from 18 s (18 atoms, 16 k-points) to 83 s (30 atoms, 8 k-points) on 4 vCPUs, summing to 1.8 h.", "r²SCAN+rVV10 single point, 44 runs: from 9 s (24 atoms, 16 k-points) to 51 s (30 atoms, 36 k-points) on 16 vCPUs, summing to 18 min.", "r²SCAN DFPT permittivity and Born charges with their ground state (6 atoms, 144 k-points, 192-point k-mesh for the field's response in a reduced basis): 6.3 min on 4 vCPUs (Intel Xeon).", "phono3py and FourPhonon, phonon Boltzmann transport with three-phonon scattering and randomly sampled four-phonon processes, after a fit of force constants to given forces (6 atoms, 2,023 three-phonon q-points): 2.2 min on 16 vCPUs (Intel Xeon).", "Together these used 13 vCPU-hours."]}}